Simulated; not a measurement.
{"formula": "TlSrIO6", "space_group": "P-31c", "property": "band gap", "method": {"name": "HSE06, without phonons or spin–orbit coupling, but for the values that name the coupling", "program": "dft", "known_error": "In our tests on 150 semiconductors to which it gave 1 to 4 eV, HSE06 missed the measured gap by 0.3 eV on average, and was up to about 1 eV too narrow in ionic ones."}, "notes": ["HSE06's band edges were sought on its k-mesh, at points where the ground state's bands lie at or near their edges, and where its own levels pointed to a narrower gap. So a place that symmetry doesn't fix is usually taken from those bands, and is only rough.", "The change that spin–orbit coupling makes to the gap is from HSE06 made self-consistent with it.", "In our tests on five halides of Tl or Pb, HSE06's gap with the coupling was 0.4 to 1.0 eV narrower than the measured one.", "Coordinates of k are in the reciprocal axes of the conventional cell."], "values": {"band_gap_eV": 3.27, "gap_type": "indirect", "valence_top_at": "near k = (0.66, −0.32, 0.49)", "conduction_bottom_at": "Γ", "least_direct_gap_eV": 3.3, "least_direct_gap_at": "Γ", "band_gap_with_spin_orbit_eV": 3.27, "gap_type_with_spin_orbit": "indirect, but nearly direct", "least_direct_gap_with_spin_orbit_eV": 3.28}, "structure": {"cell": {"a": 5.546, "c": 10.319}, "sites": [["Tl", "2c", "1/3", "2/3", 0.25], ["Sr", "2b", 0, 0, 0], ["I", "2d", "2/3", "1/3", 0.25], ["O", "12i", 0.0495, 0.3942, 0.6442]], "relaxed_in": "r²SCAN", "starting_structure": "a guess, made by putting other elements into another crystal's structure, and relaxing or resizing it with learned potentials"}, "ground_state": {"method": "r²SCAN", "program": "dft", "energy_above_hull_meV_per_atom": 0, "band_gap_eV": 2.2, "band_gap_with_spin_orbit_eV": 2.2, "magnetic_order": "none"}, "run_times": {"this_property": ["HSE06 single point with band energies, 2 runs (18 atoms): 21 s (18 k-points, bands at 1 k-point) and 72 s (48 k-points, bands at 3 k-points) on 16 vCPUs (Intel Xeon).", "HSE06+SOC single point with band energies (18 atoms, 18 k-points, bands at 1 k-point): 2.3 min on 16 vCPUs (Intel Xeon).", "Together these used 61 vCPU-minutes."]}}